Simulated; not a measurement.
{"formula": "La3Ir3Si", "space_group": "C2/m", "property": "Mössbauer parameters", "of": {"nucleus": "193Ir"}, "method": {"name": "r²SCAN", "program": "dft", "known_error": "These runs use's own PAW data, which differ from the ground state's."}, "notes": ["Spin–orbit coupling is left out, which can move the gradients at and beside Ir. In our tests it moved some heavy elements' by next to nothing, and Bi's in Bi₂Se₃ by over half.", "Where the asymmetry is near 1, the signs and Vzz's axis say little."], "values": {"sites": {"Ir1": {"isomer_shift_mm_per_s": 0.81, "quadrupole_splitting_mm_per_s": 4.06, "Vzz_1e21_V_per_m2": 26.3, "asymmetry": 0.06, "Vzz_axis": "at 65° to its shortest bond (to Si)"}, "Ir2": {"isomer_shift_mm_per_s": 2.47, "quadrupole_splitting_mm_per_s": 3.53, "Vzz_1e21_V_per_m2": 22.7, "asymmetry": 0.26, "Vzz_axis": "along b"}, "Ir3": {"isomer_shift_mm_per_s": 1.9, "quadrupole_splitting_mm_per_s": 4.26, "Vzz_1e21_V_per_m2": 24.1, "asymmetry": 0.97}}, "mean_isomer_shift_mm_per_s": 1.72}, "structure": {"cell": {"a": 11.155, "b": 4.151, "c": 14.853, "beta": 110.18}, "sites": [["La", "4i", 0.0128, 0, 0.38], ["La", "4i", 0.1056, 0, 0.9264], ["La", "4i", 0.2336, 0, 0.2176], ["Ir", "4i", 0.3055, 0, 0.4566], ["Ir", "4i", 0.377, 0, 0.925], ["Ir", "4i", 0.4571, 0, 0.758], ["Si", "4i", 0.2721, 0, 0.6116]], "relaxed_in": "r²SCAN", "starting_structure": "a calculated one from the Alexandria database"}, "ground_state": {"method": "r²SCAN", "program": "dft", "energy_above_hull_meV_per_atom": 65, "magnetic_order": "none"}, "notes_on_the_results": {"notes": ["The parameters are for atoms at rest. Velocities are for the γ ray of 73 keV. The splitting has the sign of eQVzz, for the ground level's tabulated quadrupole moment Q of +751 mb (Stone, IAEA, INDC(NDS)-0833, 2021). A site's number counts its element's sites in the structure's order.", "At Ir3 the asymmetry is so near 1 that the quadrupole splitting and Vzz have no sign.", "By Löwdin's projections in the DFT code, Ir1's d orbitals hold 8.14 electrons, and dxy + dx²−y² − (dxz + dyz)/2 − dz² is −0.19, with z along the axis of Vzz; Ir2's d orbitals hold 8.15 electrons, and dxy + dx²−y² − (dxz + dyz)/2 − dz² is −0.04, with z along the axis of Vzz; Ir3's d orbitals hold 8.16 electrons, and dxy + dx²−y² − (dxz + dyz)/2 − dz² is −0.09, with z along the axis of Vzz. These counts move charge from anions to cations, so they compare only between sites with like neighbours, and to about 0.03 electron. A positive imbalance makes Vzz more positive, but uneven p orbitals, which aren't counted, often outweigh it.", "The isomer shift is against Ir metal, from the density at the nucleus by a straight line that is fitted to the measured shifts of 7 sites. So few sites make the known error itself unsure, and five of them are complex ions, which we calculated in salts of our own choice."]}, "run_times": {"this_property": ["r²SCAN single point with electric field gradients (14 atoms, 735 k-points): 52 s on 16 vCPUs (Intel Xeon).", "r²SCAN single point with electric field gradients on a coarser k-mesh as a check (14 atoms, 288 k-points): 88 s on 4 vCPUs (Intel Xeon).", "r²SCAN single point (14 atoms, 288 k-points): 27 s on 16 vCPUs (AMD EPYC).", "Together these used 27 vCPU-minutes."]}}